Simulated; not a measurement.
{"formula": "Fr2ThSe3", "space_group": "C2/m", "property": "electric field gradients and quadrupole couplings", "method": {"name": "r²SCAN+rVV10", "program": "dft", "known_error": "In our tests on 74 crystals, 83 quadrupole couplings of various elements lay typically 10% from the measured ones, and within 25% four times in five, though small ones can be far off."}, "notes": ["The gradients are for atoms at rest. Vzz is the tensor's principal value of largest size. A coupling is the size of eQVzz/h, for the isotope's tabulated quadrupole moment Q (Stone, IAEA, INDC(NDS)-0833, 2021). A site's number counts its element's sites in the structure's order.", "Spin–orbit coupling is left out, which can move the gradients at and beside Th. In our tests it moved some heavy elements' by next to nothing, and Bi's in Bi₂Se₃ by over half.", "The remaining notes are on the crystal's structure and ground state.", "Nearly all the compounds of Fr from which the hull is built are copies of like elements' compounds, so a missing competing phase is likelier than usual.", "The gap in r²SCAN+rVV10 is typically 20 to 30% too narrow, by our tests."], "caution": "Some of these results are doubtful; see the notes after them.", "values": {"sites": {"Fr1": {"Vzz_1e21_V_per_m2": -37.9, "asymmetry": 0.44}, "Fr2": {"Vzz_1e21_V_per_m2": 23.7, "asymmetry": 0.26}, "Fr3": {"Vzz_1e21_V_per_m2": -29.9, "asymmetry": 0.17}, "Th": {"Vzz_1e21_V_per_m2": -1.99, "asymmetry": 0.82, "Vzz_axis": "at 52° to its shortest bond (to Se)", "isotope": "229Th", "quadrupole_coupling_size_MHz": 150, "highest_NQR_line_MHz": 40.9}, "Se1": {"Vzz_1e21_V_per_m2": 1.63, "asymmetry": 0.94}, "Se2": {"Vzz_1e21_V_per_m2": -1.7, "asymmetry": 0.11}}}, "structure": {"cell": {"a": 7.972, "b": 13.733, "c": 8.914, "beta": 107.46}, "sites": [["Fr", "2a", 0, 0, 0], ["Fr", "2d", 0, 0.5, 0.5], ["Fr", "4g", 0, 0.353, 0], ["Th", "4h", 0, 0.1681, 0.5], ["Se", "4i", 0.1718, 0, 0.6885], ["Se", "8j", 0.2343, 0.1978, 0.3024]], "relaxed_in": "r²SCAN+rVV10", "starting_structure": "a guess, made by putting other elements into another crystal's structure, with its cell estimated from like compounds, by learned potentials and a fit to DFT's volumes"}, "ground_state": {"method": "r²SCAN+rVV10", "program": "dft", "energy_above_hull_meV_per_atom": 0, "magnetic_order": "none"}, "notes_on_the_results": {"notes": ["We haven't compared a gradient at Fr1, Fr2, Fr3 and Th with measurement, so the known error doesn't cover it.", "Where the asymmetry is near 1, Vzz's sign and axis say little."]}, "run_times": {"this_property": ["r²SCAN+rVV10 single point with electric field gradients (12 atoms, 100 k-points): 19 s on 16 vCPUs (Intel Xeon)."]}}